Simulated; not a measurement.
{"conductor": "TiSi2 (C54)", "space_group": "Fddd", "boundary": "(011) twin boundary", "disorientation_deg": 88, "guest": "P in place of Ti", "series": ["The resistance that guests add to the (011) twin boundary of TiSi2 (C54)", "The resistance that P adds to conductors' grain boundaries"], "method": "Landauer transmission at zero bias between two semi-infinite perfect crystals, from plane-wave PAW DFT in our DFT code, in r²SCAN, PBEsol and LAK (the meta-GGA of Lebeda, Aschebrock and Kümmel), all on one structure. The junction's potential comes from a slab of 98 atoms, with about 15 Å or more of each crystal, k-points that span 38 Å or more, a Gaussian smearing of 0.1 eV and no search for lower electronic states. Each crystal's potential comes from a bulk run of its own. The plane waves fade out smoothly around 360 eV in r²SCAN, 330 eV in PBEsol and 570 eV in LAK. The conductance per area, G, is averaged over the electrons' energies at 300 K, with the atoms at rest, and is summed over 1,320 inequivalent k-points in r²SCAN, which the program refined. With G₁ and G₂ the perfect crystals' ballistic conductances, the specific resistance is 1/G − (1/G₁ + 1/G₂)/2, a formula that takes the arriving electrons' directions to be randomised. 1 fΩ m² is 10⁻¹⁵ Ω m². Those sizes and methods are of the cell with 3.53 guests per nm². The clean boundary has the same cutoffs, in its own repeat.", "structure_found_by": "The clean boundary is flat, ordered and at 0 K. 1,394 trials on interatomic potentials, ranked by the learned potential PET-MAD, proposed its forms, at the crystal's own composition. r²SCAN relaxed the best in a periodic bicrystal, whose boundaries are about 12 Å apart, and this is the lowest that ended soundly, or the simplest that ties with it. It was then set between two perfect crystals at r²SCAN's lattice, which were held at the offset of that bicrystal's grains, and r²SCAN relaxed the 19 Å between them again, in a slab with about 7 Å or more of each. At 0.88 guests per nm², a learned potential proposed the guest's sites, r²SCAN relaxed 2 of them, and the lowest sound one was taken. Each denser cell starts from that site in a smaller repeat, with no new search, so it needn't be the lowest form at its coverage, and whether it would form wasn't calculated. Every cell was relaxed as a bicrystal with guests at one of its two boundaries, whose grains could part and slide, and then between perfect crystals as the clean one was. The guests are an ordered array, and not a random one. The dilute guest had no moment over 0.1 μB, so no cell has spin.", "tests": "On 15 ordered grain boundaries in 11 conductors, 25 Å of each crystal in the slab changed the resistance by at most 0.5%. Relaxing a region about 10 Å thicker around each of those boundaries changed its resistance by at most 2%. As a second code, SIESTA with TBtrans repeated 200 of our smaller ordered boundaries in PBEsol, on the same structures and by the same formula. Of those, 95 had a guest, and 183 were drawn at random. It gave no result on 2 more. Our DFT code's whole resistance differed from SIESTA's by a median 1.3%, and by at most 20%. In seven null tests, in which the guest was the host's own atom in a shaken supercell, the resistance came within 1.5% of the clean boundary's, and our margin for a real change is twice that. Without the refined run, what the guests add in the main method moved by a median 0.2% of the clean boundary's resistance, and by at most 3%, in 51 cells of 19 cases. A null test at copper's coherent twin was then 3.6% off, so without that run the margin is 7% at a boundary that reflects under a tenth.", "lab_check": "We found no usable measurement of what a known amount of an impurity adds to a boundary's resistance. On elemental metals' clean boundaries this method missed its lab check, as in earlier studies, since real polycrystals resisted up to several times as much.", "the_dilute_site": {"about": "In r²SCAN, PBEsol and RPBE, on r²SCAN's structures, scaled to each method's lattice, at a fixed length and at 0 K. A negative energy favours the boundary over the guest's lowest such site in the bulk. In 20 tests, twice the area moved such an energy by about 0.04 eV on average (3 to 6% of the mean size), and by 0.2 eV at most. The lab check above isn't of these energies.", "sort": "in place of Ti", "distance_from_the_boundary's_plane_A": 0.55}, "by_coverage": [{"guests_per_nm2": 0.88, "guests'_spacing_along_their_rows_and_between_those_A": [11.2, 10.1], "doubts": ["Some of these results are doubtful; see the notes after them."], "results": {"r²SCAN": {"specific_resistance_fOhm_m2": 1.14, "conductance_per_fOhm_m2": 0.3602, "perfect_crystal's_ballistic_conductance_per_fOhm_m2": 0.612, "percent_of_channels_reflected": 41.2, "program's_estimate_of_the_k_sum's_error_in_the_conductance_percent": 0.8}, "PBEsol": {"specific_resistance_fOhm_m2": 1.11, "conductance_per_fOhm_m2": 0.3647, "perfect_crystal's_ballistic_conductance_per_fOhm_m2": 0.611, "percent_of_channels_reflected": 40.3, "program's_estimate_of_the_k_sum's_error_in_the_conductance_percent": 0.8}, "LAK": {"specific_resistance_fOhm_m2": 1.13, "conductance_per_fOhm_m2": 0.3631, "perfect_crystal's_ballistic_conductance_per_fOhm_m2": 0.615, "percent_of_channels_reflected": 41.0, "program's_estimate_of_the_k_sum's_error_in_the_conductance_percent": 0.8}}, "clean_boundary's_specific_resistance_fOhm_m2": {"r²SCAN": 0.827, "PBEsol": 0.783, "LAK": 0.814}, "added_resistance_fOhm_m2": {"r²SCAN": 0.316, "PBEsol": 0.323, "LAK": 0.315}, "added_as_percent_of_the_clean": {"r²SCAN": 38, "PBEsol": 41, "LAK": 39}, "agreement": "All 3 methods with a value have it raise the resistance, by 38% to 41%.", "in_r²SCAN": {"guest's_neighbours_within_1.25_times_its_shortest_bonds_A": {"Si": [2.29, 2.52, 2.53, 2.76, 2.92, 2.93, 2.98], "Ti": [2.71, 2.74]}, "widening_over_the_clean_boundary_A": 0.04, "grains'_slide_from_the_start_A": 0.01, "largest_change_in_a_distance_under_3.5_A_from_the_start_A": 0.01, "guest's_Bader_charge_e": -0.99}, "notes_on_the_results": {"doubts": ["In r²SCAN and PBEsol and LAK this cell or the clean one lacks the second, refined self-consistent run, so their difference is less sure."]}}, {"guests_per_nm2": 3.53, "guests'_spacing_along_their_rows_and_between_those_A": [4.8, 5.9], "doubts": ["Some of these results are doubtful; see the notes after them."], "results": {"r²SCAN": {"specific_resistance_fOhm_m2": 2.04, "conductance_per_fOhm_m2": 0.272, "perfect_crystal's_ballistic_conductance_per_fOhm_m2": 0.611, "percent_of_channels_reflected": 55.5, "program's_estimate_of_the_k_sum's_error_in_the_conductance_percent": 0.7}, "PBEsol": {"specific_resistance_fOhm_m2": 2.02, "conductance_per_fOhm_m2": 0.2736, "perfect_crystal's_ballistic_conductance_per_fOhm_m2": 0.611, "percent_of_channels_reflected": 55.2, "program's_estimate_of_the_k_sum's_error_in_the_conductance_percent": 0.7}, "LAK": {"specific_resistance_fOhm_m2": 2.03, "conductance_per_fOhm_m2": 0.2735, "perfect_crystal's_ballistic_conductance_per_fOhm_m2": 0.615, "percent_of_channels_reflected": 55.5, "program's_estimate_of_the_k_sum's_error_in_the_conductance_percent": 0.7}}, "clean_boundary's_specific_resistance_fOhm_m2": {"r²SCAN": 0.827, "PBEsol": 0.783, "LAK": 0.814}, "added_resistance_fOhm_m2": {"r²SCAN": 1.21, "PBEsol": 1.23, "LAK": 1.22}, "added_as_percent_of_the_clean": {"r²SCAN": 147, "PBEsol": 158, "LAK": 149}, "agreement": "All 3 methods with a value have it raise the resistance, by 147% to 158%.", "in_r²SCAN": {"guest's_neighbours_within_1.25_times_its_shortest_bonds_A": {"Si": [2.31, 2.41, 2.43, 2.62, 2.91], "Ti": [2.67, 2.77]}, "widening_over_the_clean_boundary_A": 0.13, "grains'_slide_from_the_start_A": 0.1, "largest_change_in_a_distance_under_3.5_A_from_the_start_A": 0.16, "guest's_Bader_charge_e": -1.1}, "notes_on_the_results": {"doubts": ["In r²SCAN and PBEsol and LAK this cell or the clean one lacks the second, refined self-consistent run, so their difference is less sure."]}}], "the_boundary": {"about": "In r²SCAN, for the clean boundary in the periodic bicrystal. A bond joins unlike atoms within 3.47 Å. An atom is disturbed if its neighbours lie, as a root mean square, over a tenth of the shortest bond from their places in either grain.", "lattice_constants_A": [4.779, 8.228, 8.521], "energy_J_m2": 0.273, "excess_volume_A3_per_A2": 0.12, "repeat's_area_A2": 28.3, "the_boundary's_plane_is": "a mirror", "disturbed_atoms_per_nm2": 35.3, "net_bonds_missing_per_nm2": 0.0, "shortest_distances_A": {"bicrystal": {"Si–Si": 2.31, "Si–Ti": 2.48, "Ti–Ti": 3.18}, "bulk": {"Si–Si": 2.52, "Si–Ti": 2.55, "Ti–Ti": 3.19}}}, "structure_at_3.53_guests_per_nm2": {"guest's_place_among_the_atoms_between_counted_from_0": 19, "repeat_in_the_plane_A": [[4.7789, 0.0, 0.0], [0.0, 5.9227, 0.0]], "lower_crystal": {"fills_the_heights_below_A": 2.536, "vectors_A": [[-4.7789, 0.0, 0.0], [0.0, -5.9227, 0.0], [2.3894, 2.8576, 2.9596]], "atoms_A": [["Ti", 4.187, 1.481, 5.977], ["Ti", 2.993, 1.585, 3.017], ["Si", 1.798, 0.76, -0.904], ["Si", 1.798, 2.618, 1.019], ["Si", 2.993, -0.344, 1.019], ["Si", 2.993, 3.514, 5.015]]}, "atoms_between_A": [["Ti", 1.797, 4.544, 3.018], ["Ti", 2.994, 1.583, 3.016], ["Si", 4.188, 5.473, 3.978], ["Si", 0.601, 2.51, 3.978], ["Si", 2.998, 3.51, 5.013], ["Si", 1.798, 0.547, 5.013], ["Ti", 0.609, 4.44, 5.97], ["Ti", 4.187, 1.479, 5.985], ["Si", 2.998, 5.353, 6.924], ["Si", 1.794, 2.412, 6.933], ["Si", 0.613, 0.453, 7.99], ["Si", 4.217, 3.433, 7.999], ["Ti", 2.987, 1.381, 8.894], ["Ti", 1.806, 4.312, 8.931], ["Si", 4.186, 5.237, 9.878], ["Si", 0.555, 2.304, 10.015], ["Si", 1.734, 0.256, 10.743], ["Si", 3.097, 3.21, 10.831], ["Ti", 0.615, 4.23, 12.03], ["P", 4.142, 0.602, 12.583], ["Si", 3.052, 3.244, 13.15], ["Si", 1.86, 0.117, 13.202], ["Si", 0.601, 2.242, 13.873], ["Si", 4.237, 5.005, 14.322], ["Ti", 3.043, 1.285, 15.033], ["Ti", 1.842, 4.252, 15.116], ["Si", 0.673, 0.402, 16.069], ["Si", 4.26, 3.262, 16.095], ["Si", 1.87, 2.323, 17.084], ["Si", 3.063, 5.286, 17.098], ["Ti", 0.669, 4.367, 18.047], ["Ti", 4.252, 1.401, 18.06], ["Si", 3.059, 3.435, 19.016], ["Si", 1.861, 0.476, 19.014], ["Si", 4.254, 5.397, 20.047], ["Si", 0.669, 2.441, 20.047], ["Ti", 3.059, 1.509, 21.007], ["Ti", 1.863, 4.472, 21.009]], "upper_crystal": {"fills_the_heights_above_A": 21.489, "vectors_A": [[4.7789, 0.0, 0.0], [0.0, 5.9227, 0.0], [-2.3894, -2.8576, 2.9596]], "atoms_A": [["Ti", 0.669, 4.369, 18.048], ["Ti", 1.863, 4.265, 15.089], ["Si", 3.058, 5.09, 11.167], ["Si", 3.058, 3.232, 13.091], ["Si", 1.863, 6.194, 13.091], ["Si", 1.863, 2.336, 17.086]]}}, "run_times": ["r²SCAN relaxation between two leads, in our DFT code (66 atoms): 9 s on one H200.", "r²SCAN relaxation of a bicrystal and its third vector, in our DFT code (192 atoms): 108 s on 32 vCPUs (AMD EPYC).", "r²SCAN relaxation of a bicrystal and its third vector, in our DFT code (192 atoms): 12 s on one H200.", "r²SCAN relaxation between two leads, in our DFT code, 2 runs (66 to 264 atoms): 117 to 698 s each on 32 vCPUs (Intel Xeon).", "r²SCAN transmission in our DFT code (392 atoms): 444 s on one H100.", "PBEsol transmission in our DFT code (392 atoms): 485 s on one H100.", "LAK transmission in our DFT code (392 atoms): 720 s on one H100.", "r²SCAN transmission in our DFT code, 2 runs (98 atoms): 543 to 1,299 s each on 32 vCPUs (AMD EPYC, Intel Xeon).", "PBEsol transmission in our DFT code, 2 runs (98 atoms): 476 to 1,648 s each on 32 vCPUs (Intel Xeon).", "LAK transmission in our DFT code, 2 runs (98 atoms): 1,517 to 2,411 s each on 32 vCPUs (Intel Xeon).", "r²SCAN relaxation of a bicrystal and its third vector, in our DFT code, 2 runs (48 atoms): 20 to 33 s each on 16 vCPUs (AMD EPYC)."]}